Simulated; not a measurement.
{"subject": "Segregation of As in place of Si to the (211) twin boundary of MoSi2 (C11b)", "series": ["Guests in place of Si at the (211) twin boundary of MoSi2 (C11b), in which the guest changes", "As in place of Si at the grain boundaries of MoSi2 (C11b), in which the boundary changes"], "method": "Plane-wave PAW r²SCAN, at a cutoff of 450 eV, with no spin–orbit coupling, zero-point energy or entropy. The periodic cell has 162 sites and one guest for every 0.85 nm² of the boundary, 8.4 Å from its images. Its size is fixed, and its second boundary, whose atoms are held, is 12.9 Å away. The learned potential PET-MAD proposed forms at the boundary from 46 starts. r²SCAN relaxed 6 of those forms, mostly the likeliest to be lowest. The perfect crystal, in a cell of 81 sites, was searched likewise. Throughout, the perfect crystal included, the guest replaces one Si atom. It may prefer another sort of site, which isn't compared here. A guest beside a vacancy wasn't tried, and a large one may lie lower there. Relaxations ran to 0.015 eV/Å, looser than the program's default, on 4 k-points with a Gaussian smearing of 0.25 eV. Each energy is a single point on 27 k-points, at a smearing of 0.15 eV, with a search for lower electronic states, extrapolated to no smearing. In those the program solves a few k-points and interpolates to the rest, which isn't its default, and the search's trials take a coarser mesh. The other cells' meshes are about as dense. The other methods are such single points on r²SCAN's lowest structures, scaled to their own volume of MoSi2: PBEsol (300 eV, lengths × 0.9978) and RPBE (300 eV, lengths × 1.0101). Neighbours are an element's atoms up to 1.25 times as far as its nearest. A segregation energy is a form's energy less that of the guest's lowest form in the perfect crystal, so a negative one means that the boundary binds it. The perfect crystal's lowest form was also relaxed in r²SCAN in a cell of 432 sites. That changes its lowest energy by -0.05 eV in r²SCAN, -0.05 eV in PBEsol and -0.05 eV in RPBE, and the segregation energies count from there. Whether the guest would dissolve or precipitate isn't tested.", "known_errors": "In our tests on 6 cases in conducting compounds, twice the area moved the lowest segregation energy by 0.03 eV on average (3% of the mean size, and at most 0.05 eV), and the change in the work of separation by 0.02 eV on average (2% of the mean size, and at most 0.03 eV). Harder searches on other potentials found a form over 0.05 eV lower, in the bulk or at the boundary, in 1 of 20 random cases, and on the faces in 1 of 20. The wider cells were of NiAl, RuAl and TiN, the searches were in those, ZrN and TaN, and neither had a silicide or an antisite. In MoSi2 and WSi2 a defect's energy can converge slowly with the cell's size. So a weak binding's sign may differ at a lower coverage. ", "lab_check": "Too few measurements could be compared to pass or fail our segregation energies in conducting compounds. Against the only one, a loosely measured free energy in NiAl, r²SCAN bound the guest too strongly, by 438% of the measured size.", "clean_boundary": {"method": "r²SCAN", "crystal": "C11b", "disorientation_deg": 42.11, "energy_J_m2": 1.551, "excess_volume_A": 0.22, "work_of_separation_J_m2": 3.24, "roomiest_hole_radius_A": 2.23, "roomiest_hole_radius_in_the_bulk_A": 1.73, "repeat_in_coincidence_cells": 1, "found_by": "A search of 886 trials on interatomic potentials, ranked by the learned PET-MAD, varied the grains' slide, the boundary's number of atoms and its repeat, at the crystal's composition. r²SCAN relaxed the lowest candidates, and this is the lowest of those that ended soundly, or the simplest that ties with it."}, "in_the_perfect_crystal": [{"form": "in place of Si", "r²SCAN": {"site_without_the_guest": {"neighbours": "9 Si at a mean 2.88 Å and 5 Mo at a mean 2.60 Å", "Voronoi_volume_A3": 13.4}, "guest_to_neighbours_A": {"Mo": [2.6, 2.6, 2.6, 2.6, 2.63], "Si": [2.64, 2.69, 2.69, 2.69, 2.69, 3.22, 3.22, 3.22, 3.22]}, "guest_Voronoi_volume_A3": 13.8, "largest_move_of_the_host_A": 0.06, "guest_Bader_charge_e": -0.54}}], "at_the_boundary": [{"form": "in place of Si, on the plane (the roomiest site)", "such_places_per_nm2": 3.51, "r²SCAN": {"site_without_the_guest": {"neighbours": "5 Si at a mean 2.67 Å and 6 Mo at a mean 2.85 Å", "Voronoi_volume_A3": 15.3}, "guest_to_neighbours_A": {"Si": [2.63, 2.71, 2.71, 2.78, 2.78, 3.18, 3.18], "Mo": [2.67, 2.67, 2.7, 2.76, 3.24, 3.24]}, "guest_Voronoi_volume_A3": 15.8, "largest_move_of_the_host_A": 0.1, "guest_Bader_charge_e": -0.4, "segregation_energy_eV": -0.44}}, {"form": "in place of Si, 1.2 Å from the plane", "such_places_per_nm2": 7.03, "r²SCAN": {"site_without_the_guest": {"neighbours": "7 Si at a mean 2.73 Å and 4 Mo at a mean 2.59 Å", "Voronoi_volume_A3": 13.9}, "guest_to_neighbours_A": {"Si": [2.37, 2.62, 2.67, 2.77, 2.8], "Mo": [2.53, 2.61, 2.63, 2.7]}, "guest_Voronoi_volume_A3": 14.5, "largest_move_of_the_host_A": 0.13, "guest_Bader_charge_e": -0.72, "segregation_energy_eV": -0.33}}, {"form": "in place of Si, 2.5 Å from the plane", "such_places_per_nm2": 7.03, "r²SCAN": {"site_without_the_guest": {"neighbours": "8 Si at a mean 2.84 Å and 5 Mo at a mean 2.63 Å", "Voronoi_volume_A3": 13.9}, "guest_to_neighbours_A": {"Mo": [2.58, 2.61, 2.63, 2.63, 2.72], "Si": [2.64, 2.66, 2.7, 2.72, 2.8, 3.09, 3.21, 3.24, 3.25]}, "guest_Voronoi_volume_A3": 14.3, "largest_move_of_the_host_A": 0.07, "guest_Bader_charge_e": -0.53, "segregation_energy_eV": -0.12}}, {"form": "in place of Si, 3.4 Å from the plane", "such_places_per_nm2": 7.03, "r²SCAN": {"site_without_the_guest": {"neighbours": "5 Si at a mean 2.58 Å and 5 Mo at a mean 2.60 Å", "Voronoi_volume_A3": 13.2}, "guest_to_neighbours_A": {"Si": [2.57, 2.63, 2.65, 2.67, 2.7, 3.21], "Mo": [2.57, 2.59, 2.6, 2.61, 2.62]}, "guest_Voronoi_volume_A3": 13.6, "largest_move_of_the_host_A": 0.1, "guest_Bader_charge_e": -0.56, "segregation_energy_eV": 0.07}}, {"form": "in place of Si, 2.0 Å from the plane", "such_places_per_nm2": 7.03, "r²SCAN": {"site_without_the_guest": {"neighbours": "5 Si at a mean 2.57 Å and 5 Mo at a mean 2.61 Å", "Voronoi_volume_A3": 13.3}, "guest_to_neighbours_A": {"Si": [2.46, 2.65, 2.68, 2.7, 2.7], "Mo": [2.58, 2.6, 2.63, 2.63, 2.64]}, "guest_Voronoi_volume_A3": 13.9, "largest_move_of_the_host_A": 0.09, "guest_Bader_charge_e": -0.62, "segregation_energy_eV": 0.12}}, {"form": "in place of Si, on the plane (the tightest site)", "such_places_per_nm2": 3.51, "r²SCAN": {"site_without_the_guest": {"neighbours": "5 Si at a mean 2.58 Å and 4 Mo at a mean 2.48 Å", "Voronoi_volume_A3": 13.2}, "guest_to_neighbours_A": {"Si": [2.46, 2.46, 2.67, 2.84, 2.84], "Mo": [2.47, 2.47, 2.47, 2.52]}, "guest_Voronoi_volume_A3": 13.8, "largest_move_of_the_host_A": 0.07, "guest_Bader_charge_e": -0.7, "segregation_energy_eV": 0.15}}], "lowest_form": {"segregation_energy_eV": {"r²SCAN": -0.44, "PBEsol": -0.45, "RPBE": -0.52}, "agreement": "The methods agree on the sign. In r²SCAN, PBEsol and RPBE the boundary binds the guest. They span 0.08 eV, or 15% of the largest."}, "cohesion": {"method": "The cell is parted at the weakest cut that was found for the clean boundary (others may be as weak) by 13 Å of vacuum, with a dipole correction, and relaxed. The change in the work of separation is the guest's energy on the faces less that in its lowest form at the boundary (Rice and Wang's measure), so a positive one strengthens it and a negative one embrittles it. This is ideal brittle parting, with no plasticity, and it matters only as far as the guest gathers there. r²SCAN relaxed 4 of the potential's forms on the faces.", "lab_check": "Too few measurements could be compared to pass or fail our changes to cohesion in conducting compounds. r²SCAN had the right sign for 0 of 2 guests that mechanical tests find to strengthen NiAl's boundaries, or for 2 of 2 with the guest left where the cut finds it. No other compound was checked.", "with_the_guest_in_its_lowest_form_on_or_just_under_either_face": {"form": "in place of Si, 0.2 Å beyond the outermost plane of a face that ends in Mo and Si", "r²SCAN": {"site_without_the_guest": {"neighbours": "3 Si at a mean 2.68 Å and 3 Mo at a mean 2.57 Å"}, "guest_to_neighbours_A": {"Si": [2.55, 2.75], "Mo": [2.55, 2.62, 2.77]}, "largest_move_of_the_host_A": 0.03, "guest_Bader_charge_e": -0.55, "change_in_work_function_eV": -0.04, "segregation_energy_eV": -1.82}, "change_in_work_of_separation_eV_per_guest": {"r²SCAN": -1.38, "PBEsol": -1.19, "RPBE": -1.2}, "at_this_coverage": {"r²SCAN": {"J_m2": -0.26, "percent_of_the_clean_work": -8.0}}, "agreement": "The methods agree on the sign. In r²SCAN, PBEsol and RPBE it lowers the work of separation of the boundary. They span 0.19 eV, or 14% of the largest."}, "with_the_guest_left_where_that_cut_finds_it": {"form": "in place of Si, 0.7 Å beneath the outermost plane of a face that ends in Mo and Si, though open to the vacuum", "r²SCAN": {"site_without_the_guest": {"neighbours": "4 Si at a mean 2.55 Å and 4 Mo at a mean 2.60 Å"}, "guest_to_neighbours_A": {"Mo": [2.56, 2.6, 2.68, 2.76], "Si": [2.58, 2.62, 2.71, 2.8]}, "largest_move_of_the_host_A": 0.13, "guest_Bader_charge_e": -0.57, "change_in_work_function_eV": -0.06, "segregation_energy_eV": -0.81}, "change_in_work_of_separation_eV_per_guest": {"r²SCAN": -0.37, "PBEsol": -0.3, "RPBE": -0.29}, "at_this_coverage": {"r²SCAN": {"J_m2": -0.07, "percent_of_the_clean_work": -2.1}}, "agreement": "The methods agree on the sign. In r²SCAN, PBEsol and RPBE it lowers the work of this parting, which isn't the easiest. They span 0.08 eV, or 22% of the largest."}}, "structure": {"about": "The lowest form at the boundary, relaxed in r²SCAN, in Å, from the guest outwards. The boundary is normal to z.", "cell": [[9.307, 3.974, 0.0], [-2.864, 7.948, 0.0], [0.0, 0.0, 25.791]], "atoms": "As 0.00 0.00 0.00; Si 2.29 -1.29 0.00; Mo -1.87 1.06 1.58; Mo -1.86 1.06 -1.58; Mo 2.41 1.22 0.00; Si -1.88 -1.54 1.20; Si -1.88 -1.54 -1.20; Mo 0.28 -2.74 0.00; Si 0.34 2.47 1.22; Si 0.35 2.47 -1.22; Si 1.01 -1.77 2.45; Si 1.01 -1.77 -2.45; Mo 1.04 0.82 2.95; Mo 1.05 0.82 -2.95; Si -1.09 -0.58 3.41; Si -1.09 -0.58 -3.41; Si 3.17 -0.32 2.00; Si 3.17 -0.32 -2.01; Si -2.82 2.74 0.00; Mo -1.11 -3.15 2.94; Mo -1.11 -3.15 -2.94; Si -1.12 1.95 3.85; Si -1.12 1.96 -3.85; Si -3.99 -0.31 2.00; Si -3.99 -0.32 -2.00; Si -2.15 -3.94 0.00; Si 2.15 4.00 0.00; Si -1.83 3.66 1.99; Si -1.83 3.66 -1.99; Si 3.15 2.22 2.45; Si 3.15 2.22 -2.45; Mo 3.19 -2.93 1.58; Mo 3.19 -2.93 -1.58; Mo -4.78 1.25 0.00; Si 1.06 3.39 3.43; Si 1.07 3.39 -3.43; Si 4.35 2.73 0.00; Si -4.01 2.22 -2.46; Si -4.01 2.22 2.45; Mo -4.00 -2.93 -1.57; Mo -4.01 -2.93 1.57; Si 1.76 -0.85 4.83; Si 1.76 -0.85 -4.83; Si -3.27 -2.02 3.85; Si -3.27 -2.02 -3.85; Mo -3.26 0.56 4.34; Mo -3.26 0.56 -4.34; Si 5.37 -1.53 1.23; Si 5.37 -1.53 -1.23; Si -0.41 -2.29 5.25; Si -0.40 -2.29 -5.25; Mo -0.40 0.29 5.75; Mo -0.40 0.29 -5.75; Si 1.74 1.68 5.26; Mo 1.75 -3.41 4.33; Si 1.75 1.68 -5.26; Mo 1.75 -3.41 -4.34; Si 3.90 -2.02 3.85; Si 3.90 -2.02 -3.86; Mo 3.90 0.56 4.34; Mo 3.90 0.56 -4.34; Mo 3.20 4.79 2.95; Mo 3.20 4.79 -2.96; Si -3.24 -4.55 3.43; Si -3.23 -4.55 -3.43; Si -3.25 3.12 4.82; Si -3.25 3.13 -4.83; Si -2.54 -1.10 6.21; Si -2.54 -1.10 -6.22; Si -0.39 2.87 6.22; Si -0.39 2.87 -6.22; Si 3.91 3.12 4.83; Si 3.91 3.12 -4.83; Mo -2.55 -3.68 5.75; Mo -2.54 -3.68 -5.75; Si -2.55 1.43 6.68; Si -2.55 1.43 -6.68; Mo 1.75 4.27 5.76; Mo 1.75 4.27 -5.76; Mo 2.47 0.03 7.15; Si 2.47 -2.54 6.68; Mo 2.47 0.03 -7.15; Si 2.47 -2.54 -6.68; Si -5.41 1.69 5.26; Si -5.41 1.69 -5.26; Si 0.33 -1.36 7.64; Si 0.33 -1.36 -7.64; Si 4.62 -1.10 6.22; Si 4.62 -1.10 -6.22; Si 0.31 1.18 8.07; Si 0.31 1.18 -8.07; Mo 0.32 -3.94 7.14; Mo 0.32 -3.94 -7.15; Si 4.61 1.43 6.68; Si 4.62 1.43 -6.69; Si 2.48 2.61 7.64; Si 2.48 2.61 -7.65; Mo -4.69 0.03 7.15; Mo -4.69 0.04 -7.15; Si -1.83 -2.79 8.07; Si -1.83 -2.79 -8.07; Mo -1.83 -0.23 8.57; Mo -1.83 -0.23 -8.57; Mo 0.32 3.74 8.57; Mo 0.32 3.74 -8.57; Si -1.82 -5.33 7.64; Si -1.82 -5.33 -7.65; Si -1.82 2.35 9.05; Si -1.82 2.35 -9.05; Si 3.19 -1.62 9.05; Si 3.19 -1.62 -9.05; Si 2.46 5.15 8.07; Si 2.46 5.15 -8.07; Si 1.01 -3.07 9.47; Si 1.01 -3.07 -9.47; Si -3.97 -1.62 9.05; Si -3.97 -1.62 -9.05; Mo 1.03 -0.49 9.95; Mo 1.03 -0.49 -9.95; Si 3.16 0.90 9.47; Si 3.16 0.90 -9.47; Mo 5.33 -0.23 8.57; Mo 5.33 -0.23 -8.57; Si -4.00 0.90 9.47; Si -4.00 0.90 -9.47; Si -1.08 -1.89 10.45; Si -1.08 -1.89 -10.45; Si 1.07 2.08 10.45; Si 1.07 2.08 -10.45; Mo -1.12 -4.46 9.95; Mo -1.12 -4.46 -9.95; Si -1.10 0.64 10.90; Si -1.10 0.64 -10.91; Mo 3.18 3.49 9.95; Mo 3.18 3.49 -9.95; Mo -3.24 -0.73 11.33; Mo -3.24 -0.73 -11.33; Mo -1.10 3.24 11.33; Mo -1.10 3.24 -11.33; Si -3.25 -3.33 10.90; Si -3.25 -3.33 -10.91; Si 1.04 4.62 10.90; Si 1.04 4.62 -10.91; Si 1.73 -2.12 11.67; Si 1.73 -2.12 -11.67; Mo 3.91 -0.73 11.33; Mo 3.91 -0.73 -11.33; Si -3.29 1.85 11.67; Si -3.29 1.85 -11.67; Si -3.22 -5.86 10.45; Si -3.22 -5.86 -10.45; Si 3.87 1.85 11.67; Si 3.87 1.85 -11.67; Mo -0.32 -0.92 12.89; Si -0.13 1.57 12.89; Si 2.08 0.29 12.89; Si -2.28 -2.40 12.89; Mo 1.83 3.05 12.89; Si -0.07 -3.68 12.89; Si -5.08 0.29 12.89; Si 4.88 -2.40 12.89; Mo -2.46 -4.90 12.89"}, "run_times": ["relaxations with the learned potential PET-MAD, which propose the guest's sites, 3 runs (81 to 162 atoms): 38 to 301 s each on 16 vCPUs (AMD EPYC, Intel Xeon).", "r²SCAN relaxation, 17 runs (81 to 162 atoms): 65 to 583 s each on 8 vCPUs (AMD EPYC, Intel Xeon).", "r²SCAN single point, with a search for lower electronic states, in the DFT code, 4 runs (81 atoms): 231 to 473 s each on 8 vCPUs (AMD EPYC, Intel Xeon).", "PBEsol stresses of the perfect crystal, for its lattice, in the DFT code (3 atoms): 20 s on 16 vCPUs (AMD EPYC).", "PBEsol single point, with a search for lower electronic states, in the DFT code, 4 runs (81 atoms): 78 to 152 s each on 8 vCPUs (AMD EPYC).", "RPBE stresses of the perfect crystal, for its lattice, in the DFT code (3 atoms): 19 s on 16 vCPUs (AMD EPYC).", "RPBE single point, with a search for lower electronic states, in the DFT code, 4 runs (81 atoms): 99 to 138 s each on 8 vCPUs (AMD EPYC).", "r²SCAN single point, with a search for lower electronic states, in the DFT code, 10 runs (162 atoms): 27 to 55 s each on one H200.", "PBEsol single point, with a search for lower electronic states, in the DFT code, 5 runs (162 atoms): 14 to 20 s each on one H200.", "RPBE single point, with a search for lower electronic states, in the DFT code, 4 runs (162 atoms): 17 to 22 s each on one H200.", "RPBE single point, with a search for lower electronic states, in the DFT code, 3 runs (162 to 432 atoms): 17 to 32 s each on one H100.", "rev-vdW-DF2 stresses of the perfect crystal, for its lattice, in the DFT code (3 atoms): 36 s on 16 vCPUs (Intel Xeon).", "rev-vdW-DF2 single point, with a search for lower electronic states, in the DFT code, 2 runs (81 atoms): 112 to 127 s each on 8 vCPUs (AMD EPYC).", "r²SCAN relaxation (432 atoms): 19 s on one H100.", "r²SCAN single point, with a search for lower electronic states, in the DFT code, 2 runs (432 atoms): 55 to 69 s each on one H100.", "PBEsol single point, with a search for lower electronic states, in the DFT code, 2 runs (432 atoms): 24 to 35 s each on one H100.", "rev-vdW-DF2 single point, with a search for lower electronic states, in the DFT code, 2 runs (432 atoms): 22 to 34 s each on one H100."]}